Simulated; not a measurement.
{"formula": "Ni8ZnSi2", "space_group": "Immm", "property": "orbital make-up of the electronic states", "method": {"name": "r²SCAN, with Löwdin's projections of the states", "program": "our DFT code", "known_error": "In our tests on 61 crystals, our DFT code and VASP agreed within 0.05 eV on a centre and 1 point on a share nine times in ten, but another choice of orbitals often changes a share by 10 to 60% of itself, and typically moves a centre by 0.1 eV, or by 0.3 for an early metal's d and 0.7 for a metal's p."}, "notes": ["Our DFT code projects the states on free atoms' orbitals, made orthogonal by Löwdin's method, and our own script averages over energy, so counts and shares are approximate.", "A shell's centre is the mean energy of the middle 80% of its filled states, over all its element's atoms, and its marks are the means around their 10% and 90% points. Its count includes its share of the bonds, so a formally empty shell has one too.", "In our tests against measurement (in arXiv:1505.05245 and arXiv:2007.11150), r²SCAN put the d states of Zn and Cd 1.6 to 3.2 eV too high.", "Energies are from the Fermi level, and states are counted down to −12 eV, or −17 for Zn 3d and Si 3p. A shell may have gaps between its marks, so its centre is a mean and needn't be a level. Weight in a distant band can pull a mark far out, and the centre too.", "Densities of states are of both spins, and are converged to about 5%, except beside narrow peaks and in dips. Those at the Fermi level are averaged over about 0.1 eV, so beside a steep edge they take in its tail.", "The rest of the states lies in shells that aren't named, such as most elements' outer s, or in no orbital, as between the atoms. Most metals' empty p shells aren't projected on, so their neighbours' counts and shares take in part of that weight."], "values": {"filled_shells": {"Ni 3d": {"electrons_per_atom": 8.9, "centre_eV": -1.92, "lower_mark_eV": -3.9, "upper_mark_eV": -0.5}, "Zn 3d": {"electrons_per_atom": 9.9, "centre_eV": -7.3, "lower_mark_eV": -7.5, "upper_mark_eV": -6.6}, "Si 3p": {"electrons_per_atom": 3.2, "centre_eV": -4.75, "lower_mark_eV": -7.0, "upper_mark_eV": -1.8}}, "states_at_the_fermi_level_per_eV_per_atom": 0.55, "mean_states_per_eV_per_atom_in_ranges_from_the_fermi_level": {"−1.5 to 0 eV": 1.87, "−0.3 to 0 eV": 1.01, "0 to 0.3 eV": 0.44, "0 to 1.5 eV": 0.39}, "shares_at_the_fermi_level_percent": {"Ni 3d": 82, "Si 3p": 7, "the rest": 11}, "states_at_the_fermi_level_per_eV_per_atom_of_its_element": {"Ni 3d": 0.62, "Zn 3d": 0.014, "Si 3p": 0.21}}, "structure": {"cell": {"a": 3.665, "b": 6.223, "c": 10.593}, "sites": [["Ni", "4g", 0, 0.3029, 0], ["Ni", "4i", 0, 0, 0.1504], ["Ni", "8l", 0, 0.2201, 0.3383], ["Zn", "2b", 0, 0.5, 0.5], ["Si", "4j", 0.5, 0, 0.3092]], "relaxed_in": "r²SCAN", "starting_structure": "a calculated one from the Alexandria database"}, "ground_state": {"method": "r²SCAN", "program": "our DFT code", "energy_above_hull_meV_per_atom": 48, "magnetic_order": "none"}, "notes_on_the_results": {"notes": ["Within 1.5 eV of the Fermi level the density of states, per eV and atom and averaged over about 0.1 eV, is highest (2.45) at −1.10 eV. Within 1.5 eV of the Fermi level it is lowest (0.34) at +0.50 eV."]}, "run_times": {"this_property": ["Our DFT code, r²SCAN single point with density of states (11 atoms, 10×10×10 k-mesh, 19×19×19 k-mesh for the density of states): 67 s on 16 vCPUs (AMD EPYC)."]}}